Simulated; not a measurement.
{"formula": "ThO2", "space_group": "Fm-3m", "property": "an error bar on a formation energy", "method": {"name": "BEEF-vdW's ensemble, starting from the crystal as relaxed in r²SCAN", "program": "VASP 6.6.1", "settings": {"compare": "elements"}, "run_in": "BEEF-vdW", "as_run": ["Energies in BEEF-vdW, by VASP. Each spread is one standard deviation over its ensemble of functionals, with the structures and densities held.", "The crystal was relaxed again in BEEF-vdW, and its volume grew by 2.0%."], "by_quantity": ["formation energy: BEEF-vdW, with its ensemble's spread"], "in_general": "The crystal, its elements and competing phases are relaxed in BEEF-vdW, which has an ensemble of variants (Wellendorff et al., 2012). All variants are GGAs with the same dispersion, so their spread misses shared errors. Of our 124 nonmagnetic compounds, 65% had a measured enthalpy within one spread. BEEF-vdW's formation enthalpies averaged 0.18 eV per atom too shallow for insulators, 0.12 for carbides, nitrides and borides, and about right for intermetallics. VASP gives the energies, their parts, forces and stresses, and ASE makes the ensemble's members from the parts. Our own scripts step the structures to their minima, take differences between phases, and work out the members' spread and shares."}, "notes": ["Energies in BEEF-vdW, by VASP. Each spread is one standard deviation over its ensemble of functionals, with the structures and densities held.", "It wasn't set against any competing phase."], "values": {"formation_energy_in_BEEF-vdW_in_eV_per_atom": -3.919, "spread_of_the_formation_energy_over_BEEF-vdW's_ensemble_in_eV_per_atom": 0.363}, "structure": {"cell": {"a": 5.602}, "sites": [["Th", "4a", 0, 0, 0], ["O", "8c", 0.25, 0.25, 0.25]], "relaxed_in": "r²SCAN", "starting_structure": "a measured one from the Crystallography Open Database"}, "notes_on_the_results": {"notes": ["The crystal was relaxed again in BEEF-vdW, and its volume grew by 2.0%.", "Formation energy: −3.919 eV per atom, with a spread of 0.363, from fcc Th (space group Fm-3m) and O₂ molecules."], "on_the_method": {"uncertainty_of_the_calculation": {"formation energy": "0.36 eV per atom"}}}, "run_times": {"this_calculation": ["VASP, BEEF-vdW single point, 2 runs (3 atoms): 14 s (5×5×5 k-mesh, light settings) and 15 s (432 k-points) on 16 vCPUs (Intel Xeon).", "The learned potential PET-OMat, finite-difference Hessian to precondition DFT's relaxation (3 atoms): 8 s on 4 vCPUs (Intel Xeon).", "VASP, BEEF-vdW relaxation (3 atoms, 5×5×5 k-mesh, 2 steps): 23 s on 16 vCPUs (AMD EPYC).", "VASP, BEEF-vdW single point with its error ensemble, 3 runs: from 16 s (1 atom, 15×15×15 k-mesh) to 4.4 min (2 atoms, 1 k-point, spin-polarised) on 16 vCPUs (AMD EPYC), summing to 5.0 min.", "Together these used 95 vCPU-minutes."]}}